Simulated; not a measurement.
{"formula": "LiAgPu2S4", "space_group": "P2/m", "property": "magnetic ground state among collinear orders", "method": {"name": "r²SCAN", "program": "dft", "known_error": "On compounds of Ce, Yb and the actinides in our tests, it told rightly whether a magnet has a net moment or is an antiferromagnet in 29 of 41, and gave moments to 30 of 43 that have no magnetic order."}, "notes": ["The moments are spins alone, and a site's is that within a sphere whose radius is about 0.4 of its atom's shortest bond.", "A label such as Pu1 counts that element's sites, in the structure's order.", "The values with spin–orbit coupling rest on a further run, with no atom moved and the spins started along c. All the others leave it out. A small change in an actinide's spin doesn't show that the coupling matters little.", "A partly filled 5f shell has several states in r²SCAN, and a calculation can end in one that is up to 0.1 eV per atom above the lowest, with another gap and another ranking of the magnetic orders.", "The moments on plutonium are the spins alone, without the orbital moment, which opposes the spin and is usually as large or larger. The real moments on plutonium, and their order, may be quite different, or they may vanish. With five 5f electrons plutonium's real moment is about 1 μB at most, and with six it is zero, so a larger spin here doesn't mean a larger real moment.", "r²SCAN puts the filled 5f levels of plutonium too high and the empty ones too low, so the real gap may be much wider than r²SCAN's.", "The ground state's two gaps alone don't show whether spin–orbit coupling has inverted the bands."], "caution": "Some of these results are doubtful; see the notes after them.", "structure": {"cell": {"a": 6.507, "b": 4.081, "c": 7.045, "beta": 111.27}, "sites": [["Li", "1a", 0, 0, 0], ["Ag", "1f", 0, 0.5, 0.5], ["Pu", "1e", 0.5, 0.5, 0], ["Pu", "1g", 0.5, 0, 0.5], ["S", "2m", 0.2497, 0, 0.7545], ["S", "2n", 0.2519, 0.5, 0.2463]], "relaxed_in": "r²SCAN", "starting_structure": "a calculated one from the Alexandria database"}, "values": {"magnetic_order": "ferromagnetic", "kind_of_order_is_decided_in_this_method": false, "net_moment_μB_per_formula_unit": 10.0, "magnetisation_T": 0.67, "site_moments_μB": {"Pu1": 4.71, "Pu2": 4.77, "S1": -0.06, "S2": -0.06}, "with_spin_orbit": {"sizes_of_spin_moments_μB": {"Pu": 4.56}, "net_spin_moment_μB_per_formula_unit": 9.69}, "without_it_on_the_same_k_points": {"sizes_of_spin_moments_μB": {"Pu": 4.74}, "net_spin_moment_μB_per_formula_unit": 10.0}}, "ground_state": {"method": "r²SCAN", "program": "dft", "energy_above_hull_meV_per_atom": 23}, "notes_on_the_results": {"notes": ["By their coarse meshes of k-points, the list's energies can be several meV off.", "The magnetic order is undecided, since the runs disagree on how the lowest states rank. The values are for one of them.", "This is the lowest state found from 14 collinear starts. The list's distances and energies, per Pu, are from rougher runs with fewer k-points, on the structure relaxed from parallel spins. With the two compared states relaxed and with the full k-points, the lowest of them no longer lies lower. The best other state turns over less often than the simplest orders do, as with two layers up and two down, or unevenly, as with one spin in four. Against parallel spins, the lowest of the simplest lies at +21 meV per Pu with the full k-points. The list leaves out further states, from +17.1 up."]}}